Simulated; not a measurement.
{"formula": "BaPdZnSi2", "space_group": "I-4m2", "property": "electric field gradients and quadrupole couplings", "method": {"name": "r²SCAN", "program": "our DFT code", "known_error": "In our tests on 74 crystals, 83 quadrupole couplings of various elements lay typically 10% from the measured ones, and within 25% four times in five, though small ones can be far off."}, "notes": ["The gradients are for atoms at rest. Vzz is the tensor's principal value of largest size. A coupling is the size of eQVzz/h, for the isotope's tabulated quadrupole moment Q (Stone, IAEA, INDC(NDS)-0833, 2021).", "The gradient at Pd is what is left of large parts that cancel. In our repeats of gradients over 0.3 × 10²¹ V/m² that passed our other checks, our DFT code's and VASP's sizes differed by over a quarter at 3 of 36 sites of Pd and 12 of 55 of Pt."], "caution": "Some of these results are doubtful; see the notes after them.", "structure": {"cell": {"a": 4.4, "c": 10.336}, "sites": [["Ba", "2a", 0, 0, 0], ["Pd", "2c", 0, 0.5, 0.25], ["Zn", "2d", 0, 0.5, 0.75], ["Si", "4e", 0, 0, 0.3773]], "relaxed_in": "r²SCAN", "starting_structure": "a guess, made by putting other elements into a known structure and scaling its cell"}, "values": {"sites": {"Ba": {"Vzz_1e21_V_per_m2": 2.2, "asymmetry": 0.0, "isotope": "137Ba", "quadrupole_coupling_size_MHz": 12.6, "highest_NQR_line_MHz": 6.29}, "Pd": {"Vzz_1e21_V_per_m2": 0.39, "asymmetry": 0.0, "isotope": "105Pd", "quadrupole_coupling_size_MHz": 6.29, "highest_NQR_line_MHz": 1.89}, "Zn": {"Vzz_1e21_V_per_m2": -1.07, "asymmetry": 0.0, "Vzz_axis": "along c", "isotope": "67Zn", "quadrupole_coupling_size_MHz": 3.14, "highest_NQR_line_MHz": 0.943}, "Si": {"Vzz_1e21_V_per_m2": 2.0, "asymmetry": 0.11}}}, "ground_state": {"method": "r²SCAN", "program": "our DFT code", "energy_above_hull_meV_per_atom": 68, "magnetic_order": "none"}, "notes_on_the_results": {"notes": ["At Ba, Pd and Si, a coarser mesh of k-points may change the gradient by up to a quarter, or by 0.04 × 10²¹ V/m² where it is small."]}, "run_times": {"this_property": ["Our DFT code, r²SCAN single point with electric field gradients, 2 runs (5 atoms): 23 s (1,944 k-points) and 40 s (4,000 k-points) on 4 vCPUs (AMD EPYC)."]}}